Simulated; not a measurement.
{"formula": "Sr2CaCu4O8", "space_group": "Cmmm", "property": "plasma frequency and Fermi velocity", "method": {"name": "r²SCAN", "program": "The DFT code and BoltzTraP2 26.3.1", "known_error": "In our tests on 28 metals, its plasma frequencies missed the measured ones by 13% in the median and were mostly too high, most of all in the magnets Fe and FeSn, at 1.7 and 2.6 times the measured."}, "notes": ["BoltzTraP2 interpolated the bands from 546 irreducible k-points. The sums over the Fermi surface are at 300 K, without spin–orbit coupling. The plasma frequency is Drude's, unscreened. All electrons are taken to have one mean free path λ, which isn't calculated. Correlations that make electrons heavier are left out."], "caution": "The crystal's structure or ground state is in some doubt; see the notes after the results.", "values": {"plasma_frequency_eV": 3.32, "rms_fermi_velocity_1e5_m_per_s": 4.92, "resistivity_times_mean_free_path_1e-16_ohm_m2": 23.5, "lowest_plasma_frequency_eV": 0.69, "highest_plasma_frequency_eV": 4.75, "resistivity_times_mean_free_path_along_best_axis_1e-16_ohm_m2": 11.7, "resistivity_times_mean_free_path_along_worst_axis_1e-16_ohm_m2": 254}, "structure": {"cell": {"a": 3.779, "b": 26.743, "c": 3.727}, "sites": [["Sr", "4i", 0, 0.1309, 0], ["Ca", "2a", 0, 0, 0], ["Cu", "4j", 0, 0.2879, 0.5], ["Cu", "4j", 0, 0.4364, 0.5], ["O", "4i", 0, 0.4421, 0], ["O", "4j", 0, 0.0585, 0.5], ["O", "4j", 0, 0.2176, 0.5], ["O", "4j", 0, 0.3553, 0.5]], "relaxed_in": "r²SCAN", "starting_structure": "a calculated one, made by putting other elements into a structure from the Materials Project or the Crystallography Open Database and relaxing it with the learned potential PET-OMat"}, "ground_state": {"method": "r²SCAN", "program": "dft", "energy_above_hull_meV_per_atom": 23, "magnetic_order": "none", "kind_of_order_is_decided_in_this_method": false}, "notes_on_the_results": {"notes": ["The plasma frequency is 4.75 eV along a, 3.16 along c and 0.69 along b, with a root mean square of 3.32. On their own k-mesh, these sums have 0.22 states per eV and atom at the Fermi level.", "The resistivity times λ is 11.7 × 10⁻¹⁶ Ω m² along a, 26.0 along c and 254 along b, with a harmonic mean of 23.5.", "The remaining notes are on the crystal's structure and ground state.", "The magnetic order is undecided, since the lowest states are too close to rank with confidence.", "By the formula's charges, there are holes on its Cu or its anions, which r²SCAN may spread too far. So the real crystal may have moments or a gap, as most other salts with such holes do in our calculations."]}, "run_times": {"this_property": ["r²SCAN single point with band energies, 5 runs (15 atoms, 256 k-points): from 12 s (bands at 90 k-points) to 30 s (bands at 546 k-points) on 16 vCPUs (AMD EPYC), summing to 1.8 min.", "BoltzTraP2, band interpolation and Boltzmann transport, 3 runs (15 atoms, 5 bands): from 3 s (90 irreducible k-points) to 4 s (546 irreducible k-points) on 4 vCPUs (Intel Xeon), summing to 10 s.", "Together these used 29 vCPU-minutes."]}}